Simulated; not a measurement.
{"formula": "LaPtIn", "space_group": "P-62m", "property": "surface energy and work function", "of": {"face": "(1 1 -2 1)", "terminations": ["half a plane of PtIn, with 2 Pt at 1.40 Å beneath it as cut", "half a plane of PtIn, with La at 0.50 Å beneath it as cut"]}, "method": {"name": "r²SCAN on a slab", "program": "dft", "known_error": "In our r²SCAN tests, work functions were 0.2 eV too low on average and up to 0.7 (37 faces of 16 crystals), and five elements' mean surface energies within 21% of measurement; compounds' are untested."}, "notes": ["The surface stress is rough: in our test on one face of a metal, it went from 0.8 to 1.9 N/m with the mesh and the thickness.", "The cut leaves half of one plane on each side, and a face that ends in a whole plane can have very different values.", "The cut breaks 13.1 La–In (3.35 to 3.48 Å), 9.8 La–Pt (3.12 to 3.21 Å), 7.9 Pt–In (2.82 to 2.99 Å) and 1.3 In–In (3.32 Å) bonds per nm², for the two new faces together.", "The slab's two sides differ, so its energy and stress are their means, and any pair of numbers is in the order of the terminations.", "The slab is bare and stoichiometric. A learned potential (PET-OMat) chose its cut and starting positions, from which r²SCAN relaxed it, with its middle held. A reconstruction may have been missed, and no other thickness was tried.", "The values leave out spin–orbit coupling."], "caution": "The crystal's structure or ground state is in some doubt; see the notes after the results.", "values": {"mean_surface_energy_J_per_m2": 1.06, "work_function_eV": [3.65, 3.47], "mean_tensile_surface_stress_averaged_over_directions_N_per_m": 1.0, "outer_atoms_move_out_from_slab_middle_A": [{"Pt": -0.35, "In": 0.06}, {"Pt": -0.36, "In": -0.02}]}, "structure": {"cell": {"a": 7.774, "c": 4.129}, "sites": [["La", "3f", 0.4135, 0, 0], ["Pt", "1a", 0, 0, 0], ["Pt", "2d", "1/3", "2/3", 0.5], ["In", "3g", 0.7535, 0, 0.5]], "relaxed_in": "r²SCAN", "starting_structure": "a calculated one from the Materials Project", "slab": {"atoms": 72, "thickness_A": 11.3, "surface_cell": {"a": 8.8, "b": 17.6, "gamma": 80.2}}}, "ground_state": {"method": "r²SCAN", "program": "dft", "energy_above_hull_meV_per_atom": 0, "magnetic_order": "none"}, "notes_on_the_results": {"notes": ["Another cut of this face gives 0.98 J/m², as the mean of its two sides.", "The remaining notes are on the crystal's structure and ground state.", "Learned potentials relaxed some other structures of this formula and put them higher, and DFT didn't calculate them, so one may still be lower."]}, "run_times": {"this_property": ["The learned potential PET-OMat, first guess at the structure, which DFT may not use (9 atoms): 8 s on 4 vCPUs (AMD EPYC).", "The learned potential PET-OMat, screening and relaxations of candidate slabs, 3 runs (at most 112 atoms): from 20 s (1 face) to 2.2 min (10 faces) on 16 vCPUs, summing to 3.3 min.", "r²SCAN relaxation in a fixed cell, 5 runs (cell with vacuum): from 36 s (27 atoms, 25 k-points, 4 steps) to 7.5 min (72 atoms, 15 k-points, 5 steps) on 16 vCPUs (AMD EPYC), summing to 13 min.", "r²SCAN single point, 7 runs: from 29 s (27 atoms, 49 k-points, cell with vacuum) to 8.0 min (72 atoms, 28 k-points, cell with vacuum) on 16 vCPUs (AMD EPYC), summing to 17 min.", "r²SCAN single point, 3 runs (9 atoms): from 39 s (784 k-points) to 2.5 min (1,127 k-points) on 4 vCPUs (AMD EPYC), summing to 5.3 min.", "Together these used 9.4 vCPU-hours.", "These runs were for 5 cuts of its faces together."]}}